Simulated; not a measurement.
{"step": "SiBr2Cl* → SiBr2* + Cl*", "face": "tetragonal MoSi₂(112)", "about": "Part of a network of reactions for the thermal atomic layer deposition of MoSi2 on itself. The slab was cut from the crystal at rev-vdW-DF2's lattice (a = 3.215, c = 7.867 Å), and is 8.3 Å thick, with its lowest 57% of atoms held and Si outermost. In rev-vdW-DF2 it had the lowest surface energy of 19 endings of 9 low-index faces that aren't polar, each in its smallest cell, at chemical potentials midway between those of the film's equilibria with its two neighbouring solids. In rev-vdW-DF2's tests of this slab with Cl, CO and an adatom, a finer k-mesh than the energies' moved an energy of adsorption by up to 0.02 eV (1.8%), a wider cell (where the site was the same) by 0.03 eV (2.3%), and more held layers by 0.09 eV (7.4%), where the percentages are of those energies' mean size. Its outer atoms shift off their symmetric places, in patterns that lie within 0.02 eV a cell of one another. The film is taken to be this form of the crystal, though it may grow in another, or be amorphous.", "method": "Plane-wave PAW DFT in our DFT code. rev-vdW-DF2 made the structures and vibrations, from starts that learned potentials proposed, and r²SCAN+rVV10, optB88-vdW and RPBE are single points on those structures. optB88-vdW is close kin to rev-vdW-DF2, so their agreement shows little, and RPBE has no dispersion, so it binds large fragments too weakly. A star marks what is adsorbed. Each fragment is alone in its cell on a clean face, where a film that grows is crowded and rough. Energies are electronic, with no zero-point energy unless they say so. The slab is Mo24Si60, with its lowest 48 atoms held, in a cell of 1.24 nm² by 25 Å, with a dipole correction. Its k-mesh is 2×2 shifted for structures and 3×3 for energies, which are extrapolated from a Gaussian smearing of 0.2 eV. Each energy had a search for lower electronic states. rev-vdW-DF2's also tested for a magnet, and the other methods have spin only where it found one. Wavenumbers are with the slab held still, so by the reduced mass the stretch of a bond to one of its atoms is too low, by up to about half where that atom is much the lighter. Reactants and products are each at their lowest found, and apart, from runs that aren't among those timed here. Atoms count as bonded within 1.22 times the sum of their covalent radii plus 0.1 Å, and hollows of different stacking aren't told apart.", "search": "The learned potential PET-MAD began 18 scans and 40 guesses with the bonds half made, and refined the lowest, which it also tried at 24 other places. Another learned potential climbed from 32 copies of the lowest tops. DFT tried 2 of the lowest paths, and a lower one may exist. Moves between sites and conformers are taken to be faster than the step. One calculator jumped between all these structures, which is the likely cause of any warning on its trajectory's energy.", "known_errors": ["Against 15 barriers of small molecules on Ru, Rh, Ir and NiAl, derived from measurements (three are those of functionals that match molecular beams, one of them RPBE), the mean absolute error was 0.41 eV (46% of the mean size) in rev-vdW-DF2, 0.50 (55%) in r²SCAN+rVV10, 0.35 (39%) in optB88-vdW and 0.16 (18%) in RPBE. On average rev-vdW-DF2 put the 7 from the gas 0.56 eV (77%) too low, the 5 splittings on the surface 0.29 eV (31%) too low and the 3 recombinations 0.28 eV (22%) too high. In rev-vdW-DF2, 29 differences between them of over 0.2 eV (0.87 on average) were 58% off, and 86% had the right sign. So rev-vdW-DF2 missed our pass mark (0.2 eV and 25%, with differences under 50% off and 85% right in sign). RPBE met it. Trends between faces are barely tested. No measured case had a halogen, a precursor or a large ligand, or was on Mo or a silicide.", "A random 162 steps were searched again on PET-MAD alone, about three times as hard and from another seed. In rev-vdW-DF2 its top was over 0.1 eV lower (about 14% of a typical barrier) in 24, and that much higher in 11. Only 10 of the lower ones were converged saddles that lead to the products, and those were at most 0.5 eV lower.", "As a test of the program alone, VASP made r²SCAN+rVV10 single points on the same structures for 1099 steps of smaller fragments without spin. Its barriers differed from our DFT code's by a mean 0.004 eV (0.6% of their mean size), and by at most 0.03."], "outcome": "The top is a saddle that was converged on DFT's forces, with a negative curvature along its mode. DFT relaxations from its two sides gave the structures before and after it. Those could stop at 0.05 eV/Å, so either may be a shelf and no true minimum.", "top_above_the_reactants_eV": {"rev-vdW-DF2": 0.19, "r²SCAN+rVV10": 0.28, "optB88-vdW": 0.32, "RPBE": 0.54, "range": "0.35 eV, 105% of their mean size (0.13 eV without RPBE)"}, "reaction_energy_eV": {"rev-vdW-DF2": -0.38, "r²SCAN+rVV10": -0.41, "optB88-vdW": -0.31, "RPBE": -0.2, "range": "0.21 eV, 65% of their mean size (0.10 eV without RPBE)", "signs": "agree"}, "rates": {"about": "By transition-state theory, at kT/h over the highest in free energy of the top and the two sides, with no tunnelling, diffusion or count of equivalent paths. Where two fragments meet, a constant is per site, and is to be multiplied by both coverages. The adsorbate's atoms vibrate harmonically on a rigid slab, with imaginary modes and those under 50 cm⁻¹ raised to that, which understates the entropy of what is loosely bound.", "°C": [200, 300, 400], "forward": {"rev-vdW-DF2_zero_point_change_to_the_top_eV": -0.02, "rev-vdW-DF2_prefactor_over_the_top_at_300_°C_per_s": "2.2e+12", "log10_rate_constant_per_s": {"rev-vdW-DF2": [10.5, 10.9, 11.1], "r²SCAN+rVV10": [9.6, 10.1, 10.5], "optB88-vdW": [9.2, 9.7, 10.2], "RPBE": [6.8, 7.8, 8.5], "range": [3.7, 3.1, 2.6], "range_without_RPBE": [1.3, 1.2, 0.9]}}, "backward": {"rev-vdW-DF2_zero_point_change_to_the_top_eV": -0.01, "rev-vdW-DF2_prefactor_over_the_top_at_300_°C_per_s": "1.8e+12", "log10_rate_constant_per_s": {"rev-vdW-DF2": [6.3, 7.4, 8.1], "r²SCAN+rVV10": [5.1, 6.3, 7.2], "optB88-vdW": [5.7, 6.8, 7.6], "RPBE": [4.4, 5.8, 6.8], "range": [1.9, 1.6, 1.3], "range_without_RPBE": [1.2, 1.1, 0.9]}}}, "in_rev-vdW-DF2": {"apart": {"SiBr2Cl*": "Si to 1 Si", "SiBr2*": "Si to 1 Mo and 1 Si", "Cl*": "Cl to 1 Si"}, "along_the_path": {"before": {"eV_against_the_top_on_the_structures_mesh": -0.01, "parting_Cl1–Si2_Å": 2.31, "bonded": "Cl to 1 Si; Si to 1 Mo and 2 Si; Br to 1 Si"}, "top": {"eV_against_the_top_on_the_structures_mesh": 0.0, "parting_Cl1–Si2_Å": 2.54, "bonded": "Cl to 1 Si; Si to 1 Mo and 2 Si; Br to 1 Si"}, "after": {"eV_against_the_top_on_the_structures_mesh": -0.19, "parting_Cl1–Si2_Å": 3.42, "bonded": "Cl to 1 Si; Si to 1 Mo and 2 Si; Br to 1 Si"}}, "at_the_top": {"bonds_to_the_slab_Å": {"Cl1–Si(s)": [2.25], "Si2–Mo(s)": [2.44], "Si2–Si(s)": [2.76, 2.81], "Br3–Si(s)": [2.86]}, "own_bonds_Å": {"Cl1–Si2": 2.54, "Si2–Br3": 2.34, "Si2–Br4": 2.26}, "bader_charge_e": -0.64, "bader_charges_e": {"Cl1": -0.68, "Si2": 1.22, "Br3": -0.56, "Br4": -0.61}, "work_function_eV": {"clean": 4.58, "with_it": 4.63}, "d_band_centre_of_the_bonded_atoms_when_clean_eV": -0.28, "largest_move_of_a_slab_atom_Å": 0.39, "wavenumbers_cm-1": "10 39 40 53 92 96 119 139 171 264 345 419", "structure_Å": "Cl1 0.00 0.00 2.25; Si2 0.59 2.29 1.32; Br3 2.40 2.84 2.70; Br4 -1.08 3.21 2.55; Si(s) -0.33 -0.03 0.02; Mo(s) 0.96 1.89 -1.05; Si(s) 0.15 4.32 -0.49; Si(s) 3.12 3.22 -0.04"}}, "doubts": ["Some of these results are doubtful; see the notes after them."], "notes_on_the_results": {"doubts": ["On a rigid slab the saddle has no imaginary mode, so its lowest one is left out of the rates."]}, "run_times": ["a search for a fragment's poses with the learned potential PET-MAD (88 atoms): 171 s on 16 vCPUs (AMD EPYC).", "a search for a step's saddles with the learned potential PET-MAD (88 atoms): 988 s on 16 vCPUs (AMD EPYC).", "rev-vdW-DF2 search for a saddle and its ends in our DFT code, with the learned potential PET-MAD choosing the steps, 2 runs (88 atoms): 271 to 286 s each on 16 vCPUs (AMD EPYC).", "rev-vdW-DF2 relaxation of a slab in our DFT code (84 atoms): 23 s on 16 vCPUs (AMD EPYC).", "rev-vdW-DF2 single point on a slab in our DFT code, with a search for lower electronic states, 3 runs (84 to 88 atoms): 16 to 230 s each on 16 vCPUs (AMD EPYC).", "r²SCAN+rVV10 single point on a slab in our DFT code, with a search for lower electronic states, 2 runs (84 to 88 atoms): 92 to 134 s each on 16 vCPUs (AMD EPYC).", "optB88-vdW single point on a slab in our DFT code, with a search for lower electronic states, 2 runs (84 to 88 atoms): 29 to 42 s each on 16 vCPUs (AMD EPYC).", "RPBE single point on a slab in our DFT code, with a search for lower electronic states, 2 runs (84 to 88 atoms): 39 to 41 s each on 16 vCPUs (AMD EPYC).", "searches for saddles and their ends with a learned potential, and not DFT (88 atoms): 11 s on one shared H100.", "rev-vdW-DF2 force constants of an adsorbate by finite differences in our DFT code (88 atoms): 403 s on 16 vCPUs (AMD EPYC)."]}